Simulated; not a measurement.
{"step": "CH3CH* → CH3C* + H*", "face": "NiSi(010)", "about": "Part of a network of reactions for the thermal atomic layer deposition of NiSi on itself. The slab was cut from the crystal at rev-vdW-DF2's lattice (a = 5.156, b = 3.364, c = 5.600 Å), and is 6.7 Å thick, with its lowest 40% of atoms held and Ni and Si outermost. In rev-vdW-DF2 its surface energy is 16% above that of the lowest face that was tried, (111), at chemical potentials midway between those of the film's equilibria with its two neighbouring solids. In rev-vdW-DF2's tests of this slab with Cl, CO and an adatom, a finer k-mesh than the energies' moved an energy of adsorption by up to 0.01 eV (0.9%), a wider cell (where the site was the same) by 0.05 eV (3.9%), and more held layers by 0.03 eV (2.3%), where the percentages are of those energies' mean size. Large adsorbates in the wide cell also shift the top atoms sideways, by up to 0.5 Å, which those tests don't cover. ", "method": "Plane-wave PAW DFT in our DFT code. rev-vdW-DF2 made the structures and vibrations, from starts that learned potentials proposed, and r²SCAN+rVV10, optB88-vdW and RPBE are single points on those structures. optB88-vdW is close kin to rev-vdW-DF2, so their agreement shows little, and RPBE has no dispersion, so it binds large fragments too weakly. A star marks what is adsorbed. Each fragment is alone in its cell on a clean face, where a film that grows is crowded and rough. Energies are electronic, with no zero-point energy unless they say so. The slab is Ni40Si40, with its lowest 32 atoms held, in a cell of 1.16 nm² by 22.5 Å, with a dipole correction. Its k-mesh is 2×2 shifted for structures and 3×3 shifted for energies, which are extrapolated from a Gaussian smearing of 0.2 eV. Each energy had a search for lower electronic states. rev-vdW-DF2's also tested for a magnet, and the other methods have spin only where it found one. Wavenumbers are with the slab held still, so by the reduced mass the stretch of a bond to one of its atoms is too low, by up to about half where that atom is much the lighter. Reactants and products are each at their lowest found, and apart, from runs that aren't among those timed here. Atoms count as bonded within 1.22 times the sum of their covalent radii plus 0.1 Å, and hollows of different stacking aren't told apart.", "search": "The learned potential PET-MAD began 18 scans and 40 guesses with the bonds half made, and refined the lowest, which it also tried at 24 other places. Another learned potential climbed from 32 copies of the lowest tops. DFT tried 1 of the lowest paths, and a lower one may exist. Moves between sites and conformers are taken to be faster than the step. One calculator jumped between all these structures, which is the likely cause of any warning on its trajectory's energy.", "known_errors": ["Against 15 barriers of small molecules on Ru, Rh, Ir and NiAl, derived from measurements (three are those of functionals that match molecular beams, one of them RPBE), the mean absolute error was 0.41 eV (46% of the mean size) in rev-vdW-DF2, 0.50 (55%) in r²SCAN+rVV10, 0.35 (39%) in optB88-vdW and 0.16 (18%) in RPBE. On average rev-vdW-DF2 put the 7 from the gas 0.56 eV (77%) too low, the 5 splittings on the surface 0.29 eV (31%) too low and the 3 recombinations 0.28 eV (22%) too high. In rev-vdW-DF2, 29 differences between them of over 0.2 eV (0.87 on average) were 58% off, and 86% had the right sign. So rev-vdW-DF2 missed our pass mark (0.2 eV and 25%, with differences under 50% off and 85% right in sign). RPBE met it. Trends between faces are barely tested. No measured case had a halogen, a precursor or a large ligand, or was on Mo or a silicide.", "A random 162 steps were searched again on PET-MAD alone, about three times as hard and from another seed. In rev-vdW-DF2 its top was over 0.1 eV lower (about 14% of a typical barrier) in 24, and that much higher in 11. Only 10 of the lower ones were converged saddles that lead to the products, and those were at most 0.5 eV lower.", "As a test of the program alone, VASP made r²SCAN+rVV10 single points on the same structures for 1099 steps of smaller fragments without spin. Its barriers differed from our DFT code's by a mean 0.004 eV (0.6% of their mean size), and by at most 0.03."], "outcome": "The top is a saddle that was converged on DFT's forces, with a negative curvature along its mode. DFT relaxations from its two sides gave the structures before and after it. Those could stop at 0.05 eV/Å, so either may be a shelf and no true minimum.", "top_above_the_reactants_eV": {"rev-vdW-DF2": 0.82, "r²SCAN+rVV10": 0.89, "optB88-vdW": 0.9, "RPBE": 0.89, "range": "0.08 eV, 9% of their mean size (0.08 eV without RPBE)"}, "reaction_energy_eV": {"rev-vdW-DF2": 0.23, "r²SCAN+rVV10": 0.16, "optB88-vdW": 0.24, "RPBE": 0.29, "range": "0.13 eV, 57% of their mean size (0.08 eV without RPBE)", "signs": "agree"}, "rates": {"about": "By transition-state theory, at kT/h over the highest in free energy of the top and the two sides, with no tunnelling, diffusion or count of equivalent paths. Where two fragments meet, a constant is per site, and is to be multiplied by both coverages. The adsorbate's atoms vibrate harmonically on a rigid slab, with imaginary modes and those under 50 cm⁻¹ raised to that, which understates the entropy of what is loosely bound.", "°C": [200, 300, 400], "forward": {"rev-vdW-DF2_zero_point_change_to_the_top_eV": -0.14, "rev-vdW-DF2_prefactor_over_the_top_at_300_°C_per_s": "6.6e+12", "log10_rate_constant_per_s": {"rev-vdW-DF2": [5.5, 6.8, 7.8], "r²SCAN+rVV10": [4.7, 6.2, 7.2], "optB88-vdW": [4.7, 6.2, 7.2], "RPBE": [4.8, 6.3, 7.3], "range": [0.8, 0.6, 0.6], "range_without_RPBE": [0.8, 0.6, 0.6]}}, "backward": {"rev-vdW-DF2_zero_point_change_to_the_top_eV": -0.04, "rev-vdW-DF2_prefactor_over_the_top_at_300_°C_per_s": "6.3e+12", "log10_rate_constant_per_s": {"rev-vdW-DF2": [6.9, 7.9, 8.7], "r²SCAN+rVV10": [5.4, 6.7, 7.7], "optB88-vdW": [6.2, 7.4, 8.2], "RPBE": [6.9, 7.9, 8.7], "range": [1.5, 1.2, 1.0], "range_without_RPBE": [1.5, 1.2, 1.0]}}}, "in_rev-vdW-DF2": {"apart": {"CH3CH*": "C to 2 Si", "CH3C*": "C to 1 Ni and 2 Si", "H*": "H to 1 Si"}, "along_the_path": {"before": {"eV_against_the_top_on_the_structures_mesh": -0.81, "parting_C1–H2_Å": 1.11, "bonded": "C to 2 Si"}, "top": {"eV_against_the_top_on_the_structures_mesh": 0.0, "parting_C1–H2_Å": 1.74, "bonded": "C to 1 Ni and 2 Si; H to 1 Ni"}, "after": {"eV_against_the_top_on_the_structures_mesh": -0.23, "parting_C1–H2_Å": 2.43, "bonded": "C to 1 Ni and 2 Si; H to 2 Ni"}}, "at_the_top": {"bonds_to_the_slab_Å": {"C1–Si(s)": [1.9, 1.92], "C1–Ni(s)": [2.17], "H2–Ni(s)": [1.56]}, "own_bonds_Å": {"C1–C3": 1.52, "C3–H4": 1.1, "C3–H5": 1.1, "C3–H6": 1.1}, "bader_charge_e": -1.41, "bader_charges_e": {"C1": -1.4, "H2": -0.07, "C3": 0.04, "H4": 0.01, "H5": 0.01, "H6": 0.01}, "work_function_eV": {"clean": 5.01, "with_it": 4.75}, "d_band_centre_of_the_bonded_atoms_when_clean_eV": -1.77, "largest_move_of_a_slab_atom_Å": 0.22, "wavenumbers_cm-1": "916i 144 171 196 319 428 563 706 988 1031 1040 1349 1424 1431 1609 2915 2976 2989", "structure_Å": "C1 0.00 0.00 1.06; H2 -1.18 1.25 0.81; C3 -0.02 0.05 2.58; H4 -0.09 1.08 2.95; H5 -0.88 -0.51 2.99; H6 0.90 -0.40 2.98; Si(s) 1.38 0.86 0.03; Si(s) -0.39 -1.58 0.08; Ni(s) -1.89 0.14 -0.02"}}, "run_times": ["a search for a fragment's poses with the learned potential PET-MAD (86 atoms): 197 s on 16 vCPUs (AMD EPYC).", "a search for a step's saddles with the learned potential PET-MAD (86 atoms): 1,268 s on 16 vCPUs (AMD EPYC).", "rev-vdW-DF2 search for a saddle and its ends in our DFT code, with the learned potential PET-MAD choosing the steps (86 atoms): 295 s on 16 vCPUs (AMD EPYC).", "rev-vdW-DF2 relaxation of a slab in our DFT code (80 atoms): 40 s on 16 vCPUs (Intel Xeon).", "rev-vdW-DF2 single point on a slab in our DFT code, with a search for lower electronic states, 3 runs (80 to 86 atoms): 25 to 288 s each on 16 vCPUs (AMD EPYC, Intel Xeon).", "r²SCAN+rVV10 single point on a slab in our DFT code, with a search for lower electronic states, 2 runs (80 to 86 atoms): 147 to 243 s each on 16 vCPUs (AMD EPYC, Intel Xeon).", "optB88-vdW single point on a slab in our DFT code, with a search for lower electronic states, 2 runs (80 to 86 atoms): 48 to 61 s each on 16 vCPUs (Intel Xeon).", "RPBE single point on a slab in our DFT code, with a search for lower electronic states, 2 runs (80 to 86 atoms): 28 to 81 s each on 16 vCPUs (AMD EPYC).", "searches for saddles and their ends with a learned potential, and not DFT (86 atoms): 19 s on one shared H100.", "rev-vdW-DF2 force constants of an adsorbate by finite differences in our DFT code (86 atoms): 1,073 s on 16 vCPUs (Intel Xeon)."]}